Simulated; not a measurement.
{"formula": "Sr2Ta2O7", "space_group": "C2/m", "property": "electric field gradients and quadrupole couplings", "method": {"name": "r²SCAN", "program": "dft", "known_error": "In our tests on 74 crystals, 83 quadrupole couplings of various elements lay typically 10% from the measured ones, and within 25% four times in five, though small ones can be far off."}, "notes": ["The gradients are for atoms at rest. Vzz is the tensor's principal value of largest size. A coupling is the size of eQVzz/h, for the isotope's tabulated quadrupole moment Q (Stone, IAEA, INDC(NDS)-0833, 2021). A site's number counts its element's sites in the structure's order.", "Spin–orbit coupling is left out, which can move the gradients at and beside Ta. In our tests it moved some heavy elements' by next to nothing, and Bi's in Bi₂Se₃ by over half.", "The remaining notes are on the crystal's structure and ground state.", "In a wide-gap oxide of Ti, V, Nb, Ta, Mo or W, the gap in r²SCAN is typically 0 to 15% below the measured edge of absorption, by our tests."], "caution": "Some of these results are doubtful; see the notes after them.", "structure": {"cell": {"a": 6.824, "b": 10.348, "c": 5.676, "beta": 101.97}, "sites": [["Sr", "4g", 0, 0.3138, 0], ["Ta", "4i", 0.2509, 0, 0.3928], ["O", "2c", 0, 0, 0.5], ["O", "4i", 0.4347, 0, 0.6979], ["O", "8j", 0.2231, 0.1491, 0.213]], "relaxed_in": "r²SCAN", "starting_structure": "a calculated one from the Alexandria database"}, "values": {"sites": {"Sr": {"Vzz_1e21_V_per_m2": 3.9, "asymmetry": 0.28, "isotope": "87Sr", "quadrupole_coupling_size_MHz": 28.8, "highest_NQR_line_MHz": 4.76}, "Ta": {"Vzz_1e21_V_per_m2": 18.0, "asymmetry": 0.21, "isotope": "181Ta", "quadrupole_coupling_size_MHz": 1381, "highest_NQR_line_MHz": 295}, "O1": {"Vzz_1e21_V_per_m2": 2.76, "asymmetry": 0.43, "Vzz_axis": "towards a neighbouring Ta", "isotope": "17O", "quadrupole_coupling_size_MHz": 1.71, "highest_NQR_line_MHz": 0.496}, "O2": {"Vzz_1e21_V_per_m2": 1.52, "asymmetry": 0.93, "Vzz_axis": "at 46° to its shortest bond (to Ta)", "isotope": "17O", "quadrupole_coupling_size_MHz": 0.94, "highest_NQR_line_MHz": 0.252}, "O3": {"Vzz_1e21_V_per_m2": 0.69, "asymmetry": 0.8, "Vzz_axis": "at 37° to its shortest bond (to Ta)", "isotope": "17O", "quadrupole_coupling_size_MHz": 0.425, "highest_NQR_line_MHz": 0.116}}}, "ground_state": {"method": "r²SCAN", "program": "dft", "energy_above_hull_meV_per_atom": 109, "magnetic_order": "none"}, "notes_on_the_results": {"notes": ["By Löwdin's projections, O1's p orbital along the axis of Vzz holds 1.59 electrons, and the two across it 1.69 each on average; O2's p orbital along the axis of Vzz holds 1.64 electrons, and the two across it 1.68 each on average; O3's p orbital along the axis of Vzz holds 1.62 electrons, and the two across it 1.66 each on average. These counts move charge from anions to cations, so they compare only between sites with like neighbours, and to about 0.03 electron. In our tests an imbalance of under 0.2 electron followed the gradient poorly.", "Where the asymmetry is near 1, Vzz's sign and axis say little.", "The remaining notes are on the crystal's structure and ground state.", "The crystal lies 109 meV per atom above another structure of this formula, one from the Materials Project in space group Cmc2_1."]}, "run_times": {"this_property": ["r²SCAN single point with electric field gradients (11 atoms, 216 k-points): 21 s on 4 vCPUs (AMD EPYC).", "r²SCAN single point (11 atoms, 216 k-points): 30 s on 4 vCPUs (AMD EPYC).", "Together these used 3.4 vCPU-minutes."]}}